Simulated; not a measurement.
{"material": "amorphous Ta₀.₇Al₀.₃O₁.₈₉N₀.₂₁ on 4H-SiC", "family": "amorphous insulators on GaN and silicon carbide", "design": {"channel": "4H-SiC", "host": "Ta", "guest": "Al", "share": 0.3, "nitrogen": 0.1}, "what": "one cell of amorphous Ta₀.₇Al₀.₃O₁.₈₉N₀.₂₁", "formula": "Al10Ta23N7O62", "method": "Quenched from the melt with the learned potential PET-MAD, which also gave the vibrations, and relaxed with its cell in r²SCAN (our DFT code). The gap with vibrations is from one snapshot, so its difference from the gap at rest is noisy. A gap is at Γ. It passes over one filled level for every 20 anions, and up to as many empty ones that are spread over fewer than ten atoms. The optical permittivity is from r²SCAN in VASP.", "check_against_measurements": {"summary": "Barriers for holes were compared with 18 photoemission values from three groups, mostly of simple oxides on GaN. A change of insulator within one group's values was 0.63 eV off, against 1.03 eV for predicting no change, but among the metal oxides alone it was hardly better than predicting no change. Barriers for electrons failed the same check (1.6 eV off, no better than no change), and oxynitrides, the interface's own dipole and the other properties are unchecked.", "properties": {"barrier for holes": {"bar": "missed, with an error in a change of 0.63 eV, where 0.5 was allowed and predicting no change gives 1.03", "least_change_taken_as_resolved": "0.65 eV"}}, "failed": {"barrier for electrons": "an error in a change of 1.63 eV, against a bar of 0.50 and 1.60 for predicting no change"}}, "known_limit": "Against 12 measured cases on GaN and SiC, ten of this method's conduction edges were within about 0.8 eV, as often high as low. MgO's was about 3 eV too low, and that of an oxide of Al and Ti 1.5 eV too high. So a change in the barrier for electrons between insulators was no better than predicting none.", "caveats": ["By our own rule, a cell is partly crystallised if its cations' strongest Bragg peak is over half a perfect crystal's. Glassy ones have 0.15 to 0.4 of it, and some lie between.", "The hybrid's gaps of these glasses can miss those of real films by about 2 eV either way. Silica's is 9.9 eV against a measured 8.9 (Afanas'ev and Stesmans, 2000), and MgO's barriers on GaN are 2.3 eV for holes and 0.1 for electrons, against a measured 1.2 and 2.8 (Supardan and colleagues, 2019)."], "quench_ps": 13.8, "partly_crystallised": false, "density_g_cm3": 5.948, "optical_permittivity_zz": 3.566, "gap_ev": {"r2scan": 3.588, "hse06": 4.253, "dielectric_dependent_pbe0": 5.274, "dielectric_dependent_pbe0_with_vibrations": 5.317}, "cations": {"Al": {"anions_around": 4.3, "median_bond_angstrom": 1.788}, "Ta": {"anions_around": 5.478, "median_bond_angstrom": 1.963}}, "largest_force_left_ev_angstrom": 0.043, "structure_from_learned_potential": {"lattice_angstrom": [[11.565, 0.0, 0.0], [0.0, 11.565, 0.0], [0.0, 0.0, 11.565]], "sites_fractional": [["Al", 0.8441, 0.517, 0.2681], ["Al", 0.9759, 0.6617, 0.1351], ["O", 0.1236, 0.6404, 0.1144], ["O", 0.3533, 0.071, 0.7654], ["Ta", 0.1125, 0.1414, 0.545], ["O", 0.3874, 0.32, 0.4315], ["O", 0.4385, 0.8977, 0.9001], ["Ta", 0.673, 0.9458, 0.3218], ["O", 0.7002, 0.696, 0.1073], ["O", 0.6017, 0.3807, 0.4017], ["Al", 0.2866, 0.2078, 0.4016], ["N", 0.8853, 0.4097, 0.3872], ["O", 0.7579, 0.8643, 0.6759], ["Ta", 0.4581, 0.6232, 0.6615], ["Ta", 0.0222, 0.4031, 0.4966], ["Ta", 0.1935, 0.0977, 0.8445], ["O", 0.6837, 0.1395, 0.0643], ["O", 0.0986, 0.9841, 0.1626], ["O", 0.7344, 0.572, 0.3885], ["O", 0.4183, 0.2814, 0.6654], ["Al", 0.8871, 0.4109, 0.0172], ["O", 0.1291, 0.731, 0.5542], ["O", 0.1713, 0.8341, 0.9933], ["O", 0.0712, 0.5495, 0.4396], ["O", 0.7474, 0.2584, 0.5299], ["O", 0.1734, 0.2448, 0.8986], ["O", 0.2158, 0.494, 0.9415], ["N", 0.76, 0.429, 0.9199], ["Al", 0.6072, 0.657, 0.3917], ["O", 0.5402, 0.513, 0.0024], ["Ta", 0.7443, 0.4262, 0.4751], ["Ta", 0.1365, 0.7794, 0.706], ["N", 0.9217, 0.0936, 0.2933], ["Ta", 0.8891, 0.9244, 0.5916], ["Ta", 0.8156, 0.1448, 0.1511], ["O", 0.5192, 0.974, 0.3131], ["O", 0.1276, 0.6758, 0.8285], ["O", 0.3291, 0.9031, 0.1881], ["N", 0.0227, 0.0008, 0.4994], ["Ta", 0.4678, 0.1232, 0.6347], ["Ta", 0.6944, 0.7753, 0.7934], ["O", 0.3795, 0.151, 0.2983], ["O", 0.9938, 0.8555, 0.7055], ["O", 0.533, 0.7607, 0.7465], ["Ta", 0.3279, 0.8936, 0.0291], ["O", 0.2102, 0.3921, 0.7218], ["O", 0.718, 0.4654, 0.1903], ["O", 0.7377, 0.9267, 0.1767], ["O", 0.984, 0.4165, 0.8879], ["O", 0.0757, 0.8321, 0.3348], ["Ta", 0.8307, 0.1339, 0.4366], ["O", 0.9173, 0.5204, 0.1196], ["Ta", 0.0196, 0.7098, 0.4209], ["Ta", 0.843, 0.4127, 0.7658], ["O", 0.7677, 0.641, 0.7968], ["O", 0.4671, 0.9498, 0.6192], ["Ta", 0.0234, 0.9327, 0.0292], ["O", 0.5144, 0.5169, 0.7654], ["N", 0.9314, 0.7957, 0.0621], ["Ta", 0.057, 0.0063, 0.3223], ["O", 0.0571, 0.0113, 0.887], ["O", 0.7878, 0.968, 0.4484], ["O", 0.6087, 0.1242, 0.7074], ["O", 0.8308, 0.0786, 0.6195], ["O", 0.26, 0.0338, 0.9797], ["O", 0.5278, 0.6114, 0.2692], ["O", 0.8794, 0.2836, 0.1035], ["Al", 0.7385, 0.2008, 0.6786], ["Ta", 0.6104, 0.5684, 0.1373], ["Ta", 0.3919, 0.8912, 0.7464], ["O", 0.9709, 0.2286, 0.4966], ["O", 0.931, 0.6513, 0.2855], ["O", 0.5488, 0.6393, 0.5324], ["O", 0.8645, 0.2581, 0.7496], ["O", 0.5325, 0.2671, 0.1885], ["N", 0.7032, 0.1464, 0.3204], ["O", 0.221, 0.9141, 0.746], ["O", 0.6558, 0.7966, 0.3735], ["O", 0.3274, 0.7365, 0.6973], ["O", 0.4565, 0.0545, 0.0826], ["Ta", 0.5338, 0.2438, 0.3473], ["Al", 0.5384, 0.1806, 0.0599], ["Al", 0.4122, 0.0254, 0.2232], ["Ta", 0.2061, 0.6497, 0.9796], ["O", 0.5264, 0.1432, 0.486], ["O", 0.7716, 0.4821, 0.6225], ["O", 0.2828, 0.1244, 0.5378], ["O", 0.3496, 0.7168, 0.01], ["N", 0.1716, 0.3143, 0.4952], ["O", 0.9823, 0.4361, 0.6469], ["Ta", 0.3049, 0.3724, 0.5934], ["Al", 0.7741, 0.8236, 0.068], ["O", 0.532, 0.2775, 0.941], ["O", 0.1594, 0.1268, 0.356], ["Al", 0.1389, 0.3899, 0.8593], ["O", 0.3471, 0.5292, 0.5836], ["Ta", 0.5994, 0.4066, 0.8772], ["O", 0.6706, 0.3377, 0.7419], ["O", 0.9007, 0.775, 0.5036], ["O", 0.9006, 0.041, 0.0567], ["O", 0.718, 0.8527, 0.9307], ["O", 0.1068, 0.1359, 0.7016]]}, "structure_after_r2scan": {"lattice_angstrom": [[11.686, 0.377, 0.044], [0.377, 11.456, -0.045], [0.044, -0.045, 11.527]], "sites_fractional": [["Al", 0.8394, 0.5223, 0.2678], ["Al", 0.9724, 0.6587, 0.1377], ["O", 0.1187, 0.6268, 0.1191], ["O", 0.3554, 0.0628, 0.776], ["Ta", 0.1177, 0.1346, 0.5471], ["O", 0.3839, 0.3146, 0.4404], ["O", 0.429, 0.8697, 0.9094], ["Ta", 0.6758, 0.9613, 0.3218], ["O", 0.7021, 0.6973, 0.1113], ["O", 0.593, 0.3752, 0.4056], ["Al", 0.282, 0.2073, 0.4046], ["N", 0.8805, 0.4109, 0.386], ["O", 0.7625, 0.8624, 0.677], ["Ta", 0.4559, 0.6214, 0.654], ["Ta", 0.015, 0.4, 0.4953], ["Ta", 0.1902, 0.0868, 0.8503], ["O", 0.6927, 0.1551, 0.0681], ["O", 0.1017, 0.9653, 0.1641], ["O", 0.7253, 0.5823, 0.3814], ["O", 0.411, 0.2764, 0.6741], ["Al", 0.8842, 0.4151, 0.0147], ["O", 0.1316, 0.7184, 0.5576], ["O", 0.1671, 0.8172, 0.9963], ["O", 0.0758, 0.5369, 0.4338], ["O", 0.7517, 0.2617, 0.5294], ["O", 0.1658, 0.2371, 0.9019], ["O", 0.2108, 0.4769, 0.9443], ["N", 0.7586, 0.4345, 0.9194], ["Al", 0.598, 0.6749, 0.3861], ["O", 0.541, 0.5267, 0.0028], ["Ta", 0.7326, 0.429, 0.4664], ["Ta", 0.1441, 0.7749, 0.7067], ["N", 0.9324, 0.0948, 0.2935], ["Ta", 0.8914, 0.9199, 0.5939], ["Ta", 0.8203, 0.1581, 0.1583], ["O", 0.5387, 0.0439, 0.2861], ["O", 0.1391, 0.6685, 0.8263], ["O", 0.3591, 0.9113, 0.1832], ["N", 0.0218, 0.9982, 0.5003], ["Ta", 0.4762, 0.1191, 0.6396], ["Ta", 0.6972, 0.7676, 0.7864], ["O", 0.3663, 0.168, 0.2861], ["O", 0.9984, 0.8565, 0.7078], ["O", 0.5384, 0.7548, 0.7417], ["Ta", 0.3204, 0.8677, 0.0347], ["O", 0.1977, 0.3898, 0.7203], ["O", 0.7168, 0.4651, 0.1918], ["O", 0.7399, 0.922, 0.181], ["O", 0.979, 0.4198, 0.8859], ["O", 0.0855, 0.8196, 0.3372], ["Ta", 0.8413, 0.134, 0.4409], ["O", 0.9105, 0.5236, 0.1196], ["Ta", 0.0264, 0.7007, 0.4201], ["Ta", 0.8372, 0.4221, 0.7604], ["O", 0.7779, 0.6301, 0.7861], ["O", 0.4777, 0.9463, 0.6287], ["Ta", 0.0197, 0.9263, 0.0317], ["O", 0.5122, 0.5209, 0.7657], ["N", 0.9288, 0.7922, 0.058], ["Ta", 0.0649, 0.9979, 0.3252], ["O", 0.0561, 0.0068, 0.8917], ["O", 0.7927, 0.9686, 0.4445], ["O", 0.6147, 0.1293, 0.7101], ["O", 0.831, 0.0781, 0.621], ["O", 0.2572, 0.0144, 0.9852], ["O", 0.5214, 0.6294, 0.2645], ["O", 0.8855, 0.2898, 0.1049], ["Al", 0.7407, 0.2077, 0.6793], ["Ta", 0.6103, 0.5756, 0.1382], ["Ta", 0.3932, 0.8906, 0.751], ["O", 0.9744, 0.2271, 0.5011], ["O", 0.9289, 0.6521, 0.2888], ["O", 0.541, 0.6397, 0.5222], ["O", 0.8669, 0.265, 0.7433], ["O", 0.532, 0.2819, 0.1921], ["N", 0.7189, 0.1572, 0.3206], ["O", 0.2217, 0.9139, 0.7471], ["O", 0.6231, 0.8228, 0.375], ["O", 0.3306, 0.7399, 0.6913], ["O", 0.4585, 0.0885, 0.0625], ["Ta", 0.5262, 0.2387, 0.3455], ["Al", 0.5473, 0.1999, 0.059], ["Al", 0.4157, 0.0505, 0.1967], ["Ta", 0.2031, 0.6332, 0.985], ["O", 0.5307, 0.1373, 0.491], ["O", 0.7562, 0.4832, 0.6139], ["O", 0.2879, 0.1185, 0.5396], ["O", 0.3437, 0.6901, 0.0263], ["N", 0.1684, 0.3075, 0.4951], ["O", 0.9738, 0.4446, 0.6438], ["Ta", 0.2994, 0.3687, 0.5961], ["Al", 0.7716, 0.8205, 0.0649], ["O", 0.5336, 0.2911, 0.9387], ["O", 0.1663, 0.1104, 0.3617], ["Al", 0.1307, 0.3834, 0.8589], ["O", 0.3465, 0.5234, 0.5897], ["Ta", 0.5998, 0.4162, 0.8778], ["O", 0.6707, 0.3443, 0.7409], ["O", 0.9068, 0.7708, 0.5053], ["O", 0.901, 0.0404, 0.0651], ["O", 0.7124, 0.8435, 0.9265], ["O", 0.1112, 0.1301, 0.7039]]}, "run_times": ["r²SCAN and HSE06 on the channel's crystal in our DFT code (8 atoms): 8 s on 16 vCPUs (Intel Xeon).", "melt, quench and vibrations of the glass with PET-MAD, 6 runs (102 atoms): 2,187 to 3,170 s each on 4 vCPUs (AMD EPYC).", "r²SCAN relaxation of the glass in our DFT code, 6 runs (102 atoms): 123 to 400 s each on 16 vCPUs (AMD EPYC, Intel Xeon).", "levels of the glass in our DFT code, once with HSE06 and twice with dielectric-dependent PBE0, 6 runs (102 atoms): 228 to 389 s each on 16 vCPUs (AMD EPYC, Intel Xeon).", "melt and quench of the insulator on the channel with PET-MAD, 10 runs (272 atoms): 1,093 to 1,656 s each on 16 vCPUs (AMD EPYC, Intel Xeon).", "r²SCAN relaxation of the stack in our DFT code, 10 runs (368 atoms): 179 to 360 s each on 16 vCPUs (AMD EPYC, Intel Xeon)."]}